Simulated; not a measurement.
{"formula": "Cs2In2(Te4O10)(TeO3)2", "space_group": "P-1", "property": "the gap in a hybrid whose exact exchange follows the crystal's screening at every distance", "method": {"name": "a range-separated dielectric-dependent hybrid, starting from the crystal as relaxed in r²SCAN", "program": "dft", "run_in": "DD-RSH-CAM with spin–orbit coupling", "in_general": "DD-RSH-CAM (Chen et al., 2018, Phys. Rev. Materials 2, 073803) has full exact exchange at short range, and at long range a share 1/ε∞, by r²SCAN. Elements beyond Ni bring spin–orbit coupling, except beside some lanthanides. Zero-point motion is omitted. On 37 semiconductors without O or Cu, at measured cells, its mean error was 0.16 eV, and plain HSE06's 0.22. Many oxides' gaps are 0.5 to 1 eV too wide. The DFT code gives the permittivity, the screening and the levels. Our own scripts fit the range, and find the band edges, taking levels between the k-mesh's points from a like hybrid of shorter range."}, "notes": ["The DFT code calculated the crystal as relaxed in r²SCAN, with no atom moved, and made its orbitals self-consistent in the dielectric-dependent hybrid DD-RSH-CAM. Here its share of exact exchange falls from 100% at short range to 28.5% at long range, and the rest is PBE's. The share is half way down when two electrons are 0.37 Å apart."], "values": {"band_gap_by_DD-RSH-CAM_in_eV": 5.79, "excess_of_the_least_direct_gap_over_the_band_gap_by_DD-RSH-CAM_in_eV": 0.08, "electronic_permittivity_by_r²SCAN": 3.51, "inverse_range_of_the_screening_in_Å⁻¹": 1.29}, "structure": {"cell": {"a": 5.831, "b": 7.849, "c": 11.349, "alpha": 79.27, "beta": 89.44, "gamma": 70.03}, "sites": [["Cs", "2i", 0.1743, 0.6128, 0.3385], ["In", "1a", 0, 0, 0], ["In", "1f", 0.5, 0, 0.5], ["Te", "2i", 0.0721, 0.8276, 0.6524], ["Te", "2i", 0.2191, 0.5136, 0.9206], ["Te", "2i", 0.4856, 0.0227, 0.1655], ["O", "2i", 0.1108, 0.4708, 0.1016], ["O", "2i", 0.1683, 0.222, 0.4278], ["O", "2i", 0.1724, 0.7611, 0.9194], ["O", "2i", 0.2278, 0.5778, 0.7341], ["O", "2i", 0.2413, 0.127, 0.9025], ["O", "2i", 0.2761, 0.8928, 0.1477], ["O", "2i", 0.2884, 0.8168, 0.5296], ["O", "2i", 0.4076, 0.0775, 0.6733]], "relaxed_in": "r²SCAN", "starting_structure": "a measured one from the Crystallography Open Database"}, "notes_on_the_results": {"notes": ["The share at long range is the inverse of the electronic permittivity, which by perturbation theory in r²SCAN is 3.51, the mean of the principal values 3.14, 3.56 and 3.84.", "The inverse range, μ = 1.29 Å⁻¹, is fitted to the screening, as calculated at 1990 wavevectors in the random-phase approximation on r²SCAN's bands.", "Band gap in DD-RSH-CAM, with spin–orbit coupling: 5.79 eV, indirect, from the zone-boundary point k = (0, 0.5, 0.5) to the zone-boundary point k = (0.5, 0.5, 0.5). The least direct gap is 5.86 eV, at a point near k = (0.43, 0.62, 0.54). Without the coupling the band gap is 5.81 eV. The change that the coupling makes was found on a coarser k-mesh. Here k is in the reciprocal axes of the conventional cell."]}, "run_times": {"this_calculation": ["r²SCAN DFPT permittivity and Born charges with their ground state (26 atoms, 24 k-points, further k-points of its own for the field's response): 42 s on 16 vCPUs (Intel Xeon).", "RPA@r²SCAN dielectric matrix at one q-point with its ground state (26 atoms, 2 k-points, 1,998 empty bands, 150 eV screening cutoff): 2.3 min on 16 vCPUs (Intel Xeon).", "DD-RSH-CAM single point, 2 runs (26 atoms): 73 s (8 k-points) and 5.6 min (18 k-points) on 16 vCPUs.", "DD-RSH-CAM's screened stand-in single point with band energies, 2 runs (26 atoms): 3.2 min (8 k-points, bands at 7 k-points) and 8.2 min (18 k-points, bands at 9 k-points) on 16 vCPUs.", "r²SCAN+SOC single point with band energies (26 atoms, 18 k-points, with a search for the band edges over many further k-points): 69 s on 16 vCPUs (AMD EPYC).", "DD-RSH-CAM+SOC single point (26 atoms, 8 k-points): 22 min on 16 vCPUs (Intel Xeon).", "DD-RSH-CAM's screened stand-in+SOC single point with band energies (26 atoms, 8 k-points, bands at 5 k-points): 12 min on 32 vCPUs (AMD EPYC).", "Together these used 18 vCPU-hours."]}}